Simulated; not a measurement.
{"formula": "CdCl2", "space_group": "R-3m", "property": "the band gap in LAK, TASK, mTASK or HLE17, semilocal stand-ins for a hybrid", "method": {"name": "a meta-GGA made for gaps, starting from the crystal as relaxed in r²SCAN+rVV10", "program": "VASP 6.6.1", "settings": {"functional": "TASK"}, "run_in": "TASK", "in_general": "Each meta-GGA is self-consistent on the ground state's structure and magnetic order, without spin–orbit coupling. In our tests against measured gaps, mean errors for s–p semiconductors and wide-gap insulators were: TASK +0.1 and −0.5 eV, mTASK +0.4 and +0.5, LAK −0.2 and −2.4, HLE17 −0.3 and −1.7, and r²SCAN −0.6 and −2.5. All were low for oxides with empty d shells, and TASK averaged −0.7 in oxides and fluorides. VASP gives the levels, and our own scripts find the band edges. Any check in GPAW calls Libxc through a wrapper of our own for LAK and HLE17, and makes some of its PAW files afresh."}, "structure": {"cell": {"a": 3.833, "c": 17.451}, "sites": [["Cd", "3a", 0, 0, 0], ["Cl", "6c", 0, 0, 0.2511]], "relaxed_in": "r²SCAN+rVV10", "starting_structure": "a measured one from the Crystallography Open Database"}, "values": {"band_gap_in_TASK_in_eV": 5.6, "excess_of_the_least_direct_gap_over_the_band_gap_in_TASK_in_eV": 0.23}, "notes_on_the_results": {"notes": ["Band gap in TASK, by VASP, on the structure that r²SCAN+rVV10 gave: 5.60 eV, indirect, from the zone-boundary point k = (0, 0.5, 1) to Γ. The least direct gap is 5.83 eV, at Γ. Here k is in the reciprocal axes of the conventional cell.", "Band gap in r²SCAN+rVV10 itself, by our DFT code in the ground state: 4.11 eV, indirect, from the zone-boundary point k = (0, 0.5, 1) to Γ."]}, "run_times": {"this_calculation": ["VASP, TASK ground state and band-edge search (3 atoms, 196 k-points): 58 s on 16 vCPUs (Intel Xeon)."]}}